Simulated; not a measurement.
{"material": "amorphous SiO₂/largely crystalline HfO₂ with an oxide layer of 50% P and 50% Zr", "family": "dipole layers between amorphous silica and largely crystalline hafnia", "design": {"dopant": "Zr", "codopant": "P", "share": 50}, "added_cations_1e14_per_cm2": {"P": 3.63, "Zr": 3.63}, "method": "Learned potentials made this structure. NEP89 quenched the two films, and PET-MAD relaxed them, and then, with every mass set to 25 u, melted the middle of the stack at 5000 K, held it at 3200 K for 4.5 ps, cooled it to 1400 K in 9 ps and then to 100 K, and relaxed it. r²SCAN at 500 eV (PAW, Γ point, dipole correction) then relaxed it for up to 12 steps, towards 0.12 eV/Å. Atoms tagged 0 stayed where the potentials put them, and those tagged 2 moved as one body. The undoped stacks' and crystalline oxides' values were calculated beforehand in the DFT code, with the same PAW files. A threshold shift is the vacuum step of a blank, which is the same stack with a layer of HfO₂, less this stack's. In trials with P alone, no chain of bonds joined the silica to the hafnia in 3 of 16 cells. The shift of such a cell is that of two separate faces with the oxide between them, and not of a bonded gate stack.", "check_against_measurements": "This method missed its check: for six elements, differences between mean shifts were 0.32 V off, where 0.25 was allowed and predicting no change gives 0.44. That supports a large change's direction, and not its size. The other quantities are unchecked. No measured shift was compared for P. No measured shift was compared for Zr.", "limits": "There is no silicon channel, gate metal or fixed charge, and the layer was put at the interface by hand. The potentials have no explicit long-range electrostatics. PET-MAD's energies favour large dipoles more than r²SCAN's do, so it probably exaggerates differences between layers. The slab's free faces can set its gap. The melt's height is fixed by an assumed volume for each oxide, which the added thickness mostly repeats.", "note": "This is one small glass. Its step scatters from glass to glass by 0.6 to 1.2 V, depending on the layer, so only the mean of many is a prediction. A state's shares are as the DFT code divides it among the atoms, and another division would give other shares.", "zero_of_the_shifts": "The blank only adds HfO₂ to HfO₂, which should shift nothing, yet its vacuum step lies 0.26 ± 0.05 V from that of the stack with no layer, for an unknown cause. So the zero of these shifts is unsure by about that much, and those from the blank were mostly more negative than the measured ones.", "threshold_shift_of_all_cells_V": {"mean": -0.347, "standard_error": 0.082, "cells": 127, "mean_from_the_stack_with_no_layer": -0.082}, "r2SCAN": {"vacuum_step_hafnia_less_silica_eV": -1.823, "slab_gap_eV": 4.084, "highest_filled_state_shares": {"O": 0.95, "Si": 0.01, "Hf": 0.03, "Zr": 0.01, "P": 0.0}, "lowest_empty_state_shares": {"O": 0.37, "Si": 0.0, "Hf": 0.51, "Zr": 0.11, "P": 0.01}, "threshold_shift_V": 0.534, "largest_force_left_eV_per_angstrom": 0.083, "dopants": {"P": {"effective_coordination_number": 3.93, "oxygen_bond_angstrom": 1.536, "share_of_its_oxygens_on_Si": 0.12, "share_of_its_oxygens_on_Hf": 0.62}, "Zr": {"effective_coordination_number": 4.74, "oxygen_bond_angstrom": 2.056, "share_of_its_oxygens_on_Si": 0.24, "share_of_its_oxygens_on_Hf": 0.57}}, "Si_O_Si_bridges": 42, "oxygens_on_one_Si": 12, "O_O_bonds": 0}, "structure_from_the_learned_potentials": {"cell_angstrom": [10.5, 10.5, 30.0], "elements": "O O O Si O Si Si Si Si O O O Si O O Si O O Si O Si O O Si O Si O Si O Si O O O O O Si O O Si O Si O O O O O O Si O O O O O O O Si O Si Si Si Si O Si O O O O O Si O O O O Hf O Hf Hf O O O O O O O O O Hf Hf O O O Hf O Hf O O O O Hf O Hf O O O Hf O Hf Hf O O O O Hf Hf Hf O Hf Hf O Hf O O O Hf Hf Hf O O O Hf O Hf O O O O O O O O Hf O O O O O O O Zr O P O P O O O Zr O Zr P O P O O O Zr O O O O", "tags": "10100111100101111100001100001000111111010101001000010001111010110101010022122122122221112121112222212211211121221221111211112212122111212111122211111111111111111111111111", "positions_angstrom": [[4.003, 3.295, 10.1], [8.64, 5.703, 7.711], [1.966, 9.744, 9.344], [5.654, 4.928, 6.901], [6.681, 10.021, 9.01], [5.859, 0.913, 9.309], [0.212, 2.682, 13.331], [3.524, 5.882, 16.533], [2.44, 3.365, 9.683], [6.353, 4.644, 8.347], [8.553, 8.902, 7.592], [9.84, 2.565, 14.692], [1.719, 0.686, 8.692], [2.758, 10.167, 12.017], [10.196, 5.81, 11.212], [9.142, 9.362, 11.218], [4.482, 0.464, 10.071], [0.203, 9.608, 11.507], [2.967, 1.622, 6.123], [2.766, 3.223, 5.812], [8.082, 9.222, 9.09], [2.188, 3.916, 8.18], [8.45, 8.107, 10.25], [1.241, 10.216, 12.589], [8.873, 7.211, 5.564], [7.969, 4.474, 8.558], [9.904, 9.843, 5.552], [2.728, 4.519, 6.765], [9.941, 3.227, 12.018], [0.227, 0.651, 6.093], [0.451, 7.987, 6.933], [4.494, 1.259, 5.629], [8.206, 4.954, 12.709], [8.907, 10.39, 9.958], [8.398, 4.359, 10.092], [2.628, 8.276, 9.577], [1.665, 1.91, 9.799], [6.363, 6.59, 13.364], [8.563, 2.838, 6.17], [3.464, 8.31, 14.65], [8.208, 5.837, 6.14], [6.347, 2.108, 10.334], [2.876, 1.287, 7.717], [0.918, 1.276, 12.988], [8.455, 3.114, 7.784], [5.592, 3.574, 6.036], [3.324, 3.15, 15.772], [9.53, 8.482, 6.379], [0.432, 0.506, 7.708], [6.58, 5.996, 6.093], [1.726, 0.815, 5.43], [1.791, 7.329, 10.61], [4.114, 5.325, 7.027], [0.811, 6.047, 8.719], [7.326, 1.817, 5.754], [1.033, 5.929, 10.315], [5.345, 9.587, 12.253], [4.145, 9.856, 11.224], [6.616, 5.03, 13.026], [1.43, 6.865, 7.467], [5.214, 2.997, 11.151], [1.761, 5.754, 6.316], [9.188, 4.576, 11.49], [1.804, 4.526, 10.635], [8.563, 4.352, 5.484], [5.873, 4.391, 11.733], [5.712, 1.647, 7.868], [4.027, 8.485, 10.333], [5.797, 2.002, 6.297], [8.301, 9.294, 12.594], [2.737, 7.598, 8.098], [9.898, 2.016, 5.789], [8.258, 2.974, 22.756], [9.732, 9.973, 24.141], [8.319, 4.206, 16.802], [9.734, 2.973, 24.141], [1.895, 8.223, 23.038], [4.205, 7.027, 19.622], [0.528, 4.721, 24.508], [3.008, 6.473, 22.753], [4.98, 6.102, 15.946], [5.729, 6.475, 22.559], [8.587, 1.224, 24.569], [3.336, 4.723, 24.567], [8.256, 6.476, 22.757], [4.362, 2.287, 19.441], [0.572, 3.095, 20.28], [3.009, 5.185, 19.648], [0.527, 8.224, 24.511], [1.58, 6.55, 19.11], [5.728, 9.973, 22.56], [0.459, 10.008, 20.508], [2.843, 7.268, 17.02], [0.117, 6.695, 20.442], [0.482, 2.972, 22.553], [5.776, 1.223, 24.516], [3.01, 2.973, 22.752], [8.588, 8.225, 24.57], [4.482, 2.972, 24.143], [1.415, 1.302, 20.843], [7.145, 1.224, 23.045], [3.335, 1.224, 24.566], [1.98, 3.518, 18.929], [1.95, 9.74, 16.194], [7.147, 4.724, 23.043], [9.756, 4.812, 20.404], [5.957, 6.35, 20.327], [5.837, 2.852, 20.506], [0.479, 9.972, 22.554], [7.16, 4.63, 20.721], [0.48, 6.474, 22.554], [8.588, 4.726, 24.568], [6.829, 5.518, 16.29], [7.143, 8.225, 23.046], [1.897, 4.722, 23.038], [1.182, 9.693, 18.537], [3.44, 2.687, 17.686], [9.432, 2.437, 16.591], [6.662, 5.684, 18.359], [4.479, 9.973, 24.144], [1.653, 4.73, 21.029], [4.38, 0.843, 14.845], [9.335, 6.44, 18.462], [4.365, 9.649, 15.776], [1.896, 1.224, 23.037], [9.732, 6.474, 24.14], [6.901, 8.11, 20.767], [5.777, 4.722, 24.513], [4.667, 4.717, 20.643], [4.48, 6.472, 24.143], [5.731, 2.972, 22.559], [4.633, 2.744, 14.384], [10.408, 7.792, 16.572], [9.606, 8.416, 20.52], [3.334, 8.223, 24.565], [1.765, 8.365, 20.826], [0.527, 1.224, 24.508], [6.905, 1.164, 20.949], [9.349, 0.501, 19.965], [9.839, 3.023, 18.559], [8.396, 4.538, 18.922], [3.007, 9.974, 22.753], [8.256, 9.974, 22.756], [5.775, 8.223, 24.518], [6.177, 9.131, 15.166], [8.509, 8.776, 18.075], [5.374, 2.027, 17.01], [1.654, 6.342, 13.416], [7.784, 9.84, 19.912], [3.613, 4.567, 13.53], [2.25, 5.048, 13.941], [6.59, 0.281, 18.462], [6.65, 1.6, 17.726], [2.093, 1.26, 17.58], [6.318, 4.18, 14.461], [7.727, 1.492, 16.633], [2.906, 8.317, 18.772], [7.038, 2.77, 18.724], [6.583, 8.589, 13.356], [1.226, 0.073, 17.226], [8.076, 7.029, 16.308], [9.119, 7.583, 17.354], [2.28, 5.482, 15.502], [4.688, 2.234, 12.468], [10.354, 0.584, 16.852], [1.616, 7.874, 15.03], [3.737, 4.826, 17.756], [4.12, 9.494, 17.822], [0.962, 9.237, 13.839], [1.261, 3.877, 13.786]]}, "structure_after_r2SCAN": {"cell_angstrom": [10.5, 10.5, 30.0], "elements": "O O O Si O Si Si Si Si O O O Si O O Si O O Si O Si O O Si O Si O Si O Si O O O O O Si O O Si O Si O O O O O O Si O O O O O O O Si O Si Si Si Si O Si O O O O O Si O O O O Hf O Hf Hf O O O O O O O O O Hf Hf O O O Hf O Hf O O O O Hf O Hf O O O Hf O Hf Hf O O O O Hf Hf Hf O Hf Hf O Hf O O O Hf Hf Hf O O O Hf O Hf O O O O O O O O Hf O O O O O O O Zr O P O P O O O Zr O Zr P O P O O O Zr O O O O", "tags": "10100111100101111100001100001000111111010101001000010001111010110101010022122122122221112121112222212211211121221221111211112212122111212111122211111111111111111111111111", "positions_angstrom": [[4.034, 3.265, 10.105], [8.64, 5.703, 7.711], [2.014, 9.753, 9.332], [5.654, 4.928, 6.901], [6.681, 10.021, 9.01], [5.881, 0.913, 9.296], [0.422, 2.662, 13.135], [3.678, 5.859, 16.322], [2.472, 3.36, 9.673], [6.353, 4.644, 8.347], [8.553, 8.902, 7.592], [10.064, 2.655, 14.5], [1.719, 0.686, 8.692], [2.858, 10.076, 11.986], [10.246, 5.801, 11.199], [9.205, 9.363, 11.172], [4.528, 0.452, 10.084], [0.281, 9.588, 11.384], [2.967, 1.622, 6.123], [2.766, 3.223, 5.812], [8.082, 9.222, 9.09], [2.188, 3.916, 8.18], [8.456, 8.112, 10.251], [1.324, 10.15, 12.484], [8.873, 7.211, 5.564], [7.969, 4.474, 8.558], [9.904, 9.843, 5.552], [2.728, 4.519, 6.765], [10.122, 3.168, 11.828], [0.227, 0.651, 6.093], [0.451, 7.987, 6.933], [4.494, 1.259, 5.629], [8.342, 4.764, 12.69], [8.921, 10.396, 9.934], [8.432, 4.351, 10.074], [2.663, 8.283, 9.56], [1.68, 1.913, 9.802], [6.616, 6.464, 13.405], [8.563, 2.838, 6.17], [3.589, 8.218, 14.413], [8.208, 5.837, 6.14], [6.401, 2.099, 10.306], [2.876, 1.287, 7.717], [1.048, 1.21, 12.875], [8.455, 3.114, 7.784], [5.592, 3.574, 6.036], [3.327, 2.969, 15.549], [9.53, 8.482, 6.379], [0.432, 0.506, 7.708], [6.58, 5.996, 6.093], [1.726, 0.815, 5.43], [1.829, 7.347, 10.598], [4.114, 5.325, 7.027], [0.811, 6.047, 8.719], [7.326, 1.817, 5.754], [1.086, 5.94, 10.307], [5.465, 9.501, 12.196], [4.244, 9.791, 11.192], [6.755, 4.908, 12.967], [1.43, 6.865, 7.467], [5.268, 2.97, 11.126], [1.761, 5.754, 6.316], [9.296, 4.513, 11.423], [1.887, 4.555, 10.618], [8.563, 4.352, 5.484], [5.969, 4.358, 11.671], [5.712, 1.647, 7.868], [4.093, 8.454, 10.268], [5.797, 2.002, 6.297], [8.43, 9.307, 12.589], [2.737, 7.598, 8.098], [9.898, 2.016, 5.789], [8.421, 2.932, 22.482], [9.895, 9.931, 23.867], [8.508, 4.213, 16.568], [9.897, 2.931, 23.867], [2.058, 8.181, 22.764], [4.353, 6.965, 19.406], [0.691, 4.679, 24.234], [3.171, 6.431, 22.479], [5.139, 6.088, 15.762], [5.892, 6.433, 22.285], [8.75, 1.182, 24.295], [3.499, 4.681, 24.293], [8.419, 6.434, 22.483], [4.613, 2.155, 19.142], [0.739, 3.057, 20.025], [3.183, 5.145, 19.405], [0.69, 8.182, 24.237], [1.739, 6.496, 18.855], [5.891, 9.931, 22.286], [0.549, 9.969, 20.234], [3.029, 7.258, 16.801], [0.267, 6.663, 20.175], [0.644, 2.93, 22.279], [5.939, 1.181, 24.242], [3.173, 2.931, 22.478], [8.75, 8.183, 24.296], [4.645, 2.93, 23.869], [1.537, 1.246, 20.576], [7.308, 1.182, 22.771], [3.498, 1.182, 24.292], [2.18, 3.45, 18.715], [2.141, 9.702, 15.969], [7.31, 4.682, 22.769], [9.928, 4.786, 20.153], [6.129, 6.308, 20.046], [6.027, 2.804, 20.224], [0.642, 9.93, 22.28], [7.341, 4.602, 20.47], [0.642, 6.432, 22.28], [8.751, 4.684, 24.294], [7.0, 5.503, 16.015], [7.306, 8.182, 22.772], [2.06, 4.679, 22.764], [1.275, 9.606, 18.28], [3.59, 2.619, 17.47], [9.619, 2.449, 16.363], [6.84, 5.672, 18.108], [4.642, 9.931, 23.87], [1.822, 4.689, 20.767], [4.628, 0.691, 14.855], [9.497, 6.446, 18.228], [4.497, 9.46, 15.668], [2.059, 1.182, 22.763], [9.895, 6.432, 23.866], [7.042, 8.088, 20.466], [5.94, 4.68, 24.239], [4.851, 4.64, 20.348], [4.643, 6.43, 23.869], [5.894, 2.93, 22.285], [4.818, 2.595, 14.375], [10.587, 7.786, 16.371], [9.744, 8.371, 20.28], [3.497, 8.181, 24.291], [1.909, 8.338, 20.566], [0.69, 1.182, 24.234], [7.07, 1.108, 20.662], [9.457, 0.454, 19.642], [10.032, 3.01, 18.318], [8.576, 4.538, 18.666], [3.17, 9.931, 22.479], [8.419, 9.932, 22.482], [5.938, 8.181, 24.244], [6.32, 8.94, 15.094], [8.638, 8.766, 17.803], [5.619, 2.307, 16.678], [1.845, 6.263, 13.224], [7.867, 9.83, 19.566], [3.887, 4.592, 13.451], [2.484, 4.992, 13.754], [6.675, 0.343, 18.09], [6.825, 1.68, 17.4], [2.293, 1.148, 17.467], [6.465, 4.057, 14.382], [7.904, 1.52, 16.32], [3.028, 8.268, 18.614], [7.258, 2.764, 18.468], [6.734, 8.491, 13.278], [1.401, 0.023, 16.999], [8.272, 7.003, 16.051], [9.277, 7.572, 17.105], [2.424, 5.411, 15.327], [4.8, 2.18, 12.452], [10.567, 0.597, 16.58], [1.757, 7.794, 14.824], [3.878, 4.764, 17.506], [4.271, 9.428, 17.706], [0.996, 9.156, 13.708], [1.564, 3.786, 13.493]]}, "run_times": ["melt and quench of 2 cells with the learned potential PET-MAD, 64 runs (170 atoms): 2,089 to 5,265 s each on 4 vCPUs (AMD EPYC, Intel Xeon).", "r²SCAN relaxation, 128 runs (170 atoms): 126 to 1,198 s each on 16 vCPUs (AMD EPYC, Intel Xeon).", "HSE06 single point, 4 runs (170 atoms): 763 to 935 s each on 16 vCPUs (Intel Xeon)."]}